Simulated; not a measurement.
{"formula": "BiTiBO5", "space_group": "C2/c", "property": "band gap", "method": {"name": "HSE06, without phonons or spin–orbit coupling, but for the values that name the coupling", "program": "dft", "known_error": "In our tests on 25 oxides of early transition metals to which it gave 2 to 4 eV, HSE06 missed the measured gap, mostly an edge of absorption, by 0.4 eV on average, and was usually too wide."}, "notes": ["The change that spin–orbit coupling makes to the gap is from HSE06 made self-consistent with it.", "Coordinates of k are in the reciprocal axes of the conventional cell."], "structure": {"cell": {"a": 6.373, "b": 8.538, "c": 6.892, "beta": 112.89}, "sites": [["Bi", "4e", 0, 0.3402, 0.25], ["Ti", "4a", 0, 0, 0], ["B", "4e", 0, 0.6821, 0.25], ["O", "4e", 0, 0.0747, 0.25], ["O", "8f", 0.0947, 0.2174, 0.6239], ["O", "8f", 0.1766, 0.4235, 0.903]], "relaxed_in": "r²SCAN", "starting_structure": "a calculated one from the Alexandria database"}, "values": {"band_gap_eV": 3.23, "gap_type": "indirect", "valence_top_at": "Γ", "conduction_bottom_at": "zone-boundary point k = (0.5, 0.5, 0)", "least_direct_gap_eV": 3.31, "least_direct_gap_at": "Γ", "band_gap_with_spin_orbit_eV": 3.12, "gap_type_with_spin_orbit": "direct, or nearly so", "least_direct_gap_with_spin_orbit_eV": 3.12}, "ground_state": {"method": "r²SCAN", "program": "dft", "energy_above_hull_meV_per_atom": 92, "band_gap_eV": 2.31, "band_gap_with_spin_orbit_eV": 2.26, "magnetic_order": "none"}, "run_times": {"this_property": ["HSE06 single point with band energies, 2 runs (16 atoms): 9 s (24 k-points, bands at 1 k-point) and 20 s (63 k-points, bands at 5 k-points) on 16 vCPUs (AMD EPYC).", "HSE06+SOC single point with band energies (16 atoms, 24 k-points, bands at 1 k-point): 57 s on 16 vCPUs (AMD EPYC).", "Together these used 23 vCPU-minutes."]}}